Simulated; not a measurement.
{"formula": "BaMnO3", "space_group": "R-3m", "property": "magnetic ordering temperature, exchange couplings and magnons", "method": {"name": "r²SCAN linear response, with a classical Monte Carlo", "program": "The DFT code and UppASD 6.0.2"}, "notes": ["The spins are turned slightly, with all the electrons free to relax, and the energy is mapped on E = −Σ J e·e over pairs of unit vectors, so a positive J favours parallel spins.", "The magnons are from linear spin-wave theory without anisotropy.", "The response leaves out the U with which the crystal was relaxed.", "The Curie–Weiss temperature is much rougher than an ordering temperature, and can have the wrong sign where couplings compete.", "A coupling's neighbours are the number of such pairs that an atom of its first site has, on average.", "With the same couplings, quantum spins S would have mean-field and Curie–Weiss temperatures (S + 1)/S times as large as these classical ones.", "An element's sites are numbered as they come in the structure.", "The remaining notes are on the crystal's structure and ground state.", "A crystal with this formula and space group has been made, but this one began from another, predicted structure, and needn't have the same arrangement of atoms.", "In our tests on oxides, the gap in r²SCAN with a U missed measured ones by 0.5 eV on average, and was about as often too wide as too narrow.", "r²SCAN+U can choose the wrong magnetic order, or give one to a crystal that really has none."], "structure": {"cell": {"a": 5.689, "c": 35.466}, "sites": [["Ba", "3a", 0, 0, 0], ["Ba", "6c", 0, 0, 0.1337], ["Ba", "6c", 0, 0, 0.2654], ["Mn", "3b", 0, 0, 0.5], ["Mn", "6c", 0, 0, 0.3614], ["Mn", "6c", 0, 0, 0.4312], ["O", "9e", 0.5, 0, 0], ["O", "18h", 0.1464, 0.8536, 0.6028], ["O", "18h", 0.1489, 0.8511, 0.466]], "relaxed_in": "r²SCAN+U (U = 1.7 eV on Mn)", "starting_structure": "a calculated one from the Materials Project"}, "values": {"neel_temperature_K": 166, "mean_field_temperature_K": 405, "curie_weiss_temperature_K": -406, "model_keeps_the_order": true, "magnon_bandwidth_meV": 76, "fastest_magnon_speed_km_per_s": 23, "slowest_magnon_speed_km_per_s": 11, "mean_spins_with_what_they_induce_μB": {"Mn1": 2.84, "Mn2": 2.86, "Mn3": 2.88}, "chief_couplings": [{"pair": "Mn1–Mn3", "distance_Å": 2.44, "neighbours": 2, "spins": "opposed", "J_meV": -63.6}, {"pair": "Mn2–Mn3", "distance_Å": 2.48, "neighbours": 1, "spins": "opposed", "J_meV": -31.0}, {"pair": "Mn2–Mn2", "distance_Å": 3.84, "neighbours": 3, "spins": "opposed", "J_meV": -24.0}, {"pair": "Mn3–Mn3", "distance_Å": 4.88, "neighbours": 1, "spins": "parallel", "J_meV": 2.1}, {"pair": "Mn1–Mn2", "distance_Å": 4.92, "neighbours": 2, "spins": "parallel", "J_meV": 1.8}]}, "measured": ["The measured Néel temperature is about 230 K, from the magnetisation, on a polycrystal (Poojitha et al., arXiv:2011.00757, 2020)."], "ground_state": {"method": "r²SCAN+U", "program": "dft", "energy_above_hull_meV_per_atom": 0, "magnetic_order": "antiferromagnetic"}, "notes_on_the_results": {"notes": ["In this calculation it is an insulator.", "All of one atom's couplings add up to: Mn1 +128, Mn2 +101, Mn3 +93.6 meV. In such a sum each counts as positive where it favours this order. The model fades them out between 7 and 14 Å, and each sum is of the faded ones, though the chief couplings are given whole. In the model, parallel spins lie 104 meV per spin above this order, with the structure held.", "In the model this order is stable against every small turn, so no spiral, canting or other order lies lower.", "The response is on a k-mesh of 25 points, with a smearing of 0.05 eV.", "For Cr, Mn, Fe and Ni, r²SCAN's couplings are usually too strong (judging by Alaei et al., arXiv:2504.15764). Classical spins order too low, which partly hides that in the temperature."]}, "run_times": {"this_property": ["r²SCAN single point (50 atoms, 25 k-points, spin-polarised, light settings): 11 s on 16 vCPUs (Intel Xeon).", "r²SCAN single point with exchange couplings (50 atoms, 25 k-points, spin-polarised): 8.9 min on 16 vCPUs (Intel Xeon).", "UppASD, classical Heisenberg Monte Carlo temperature scan with the model's ground state and spin waves (10 spins and 848 couplings per cell, supercells of some thousands of spins): 3.0 min on 2 vCPUs (AMD EPYC).", "Together these used 2.5 vCPU-hours."]}}